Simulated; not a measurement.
{"formula": "C6H10Cl2N4", "space_group": "P2_1/c", "property": "Bader charges", "method": {"name": "r²SCAN+rVV10, with Bader's analysis of the density", "program": "our DFT code", "known_error": "In our tests on over 100 crystals, our DFT code's and VASP's mean charges of an element differed by 0.01 e in the median, and by about 0.3 e at most, in perchlorates, where our DFT code's match a calculation with all the electrons."}, "notes": ["Sites are numbered by element in the order of the structure's list, and are given only where an element's atoms differ by 0.05 e or more.", "A Bader charge is not an oxidation state: in a salt it's usually smaller, and in an alloy it also counts how the atoms share the space.", "Our own script averages the atoms' charges, and gives any maximum of the density on a bond between two like atoms of a non-metal or metalloid to those atoms."], "caution": "The crystal's structure or ground state is in some doubt; see the notes after the results.", "values": {"mean_charges_e": {"C": 0.43, "H": 0.41, "N": -1.3, "Cl": -0.76}, "charges_of_unlike_sites_e": {"C1": 0.61, "C2": 0.63, "C3": 0.05, "H1": 0.48, "H2": 0.49, "H3": 0.11, "H4": 0.49, "H5": 0.49}, "mean_basin_volumes_Å3": {"C": 8.6, "H": 3.1, "N": 16.0, "Cl": 32.9}}, "structure": {"cell": {"a": 5.298, "b": 7.274, "c": 11.641, "beta": 108.35}, "sites": [["C", "4e", 0.0135, 0.1461, 0.4201], ["C", "4e", 0.1654, 0.6543, 0.0038], ["C", "4e", 0.1697, 0.5089, 0.927], ["H", "4e", 0.0952, 0.6004, 0.6607], ["H", "4e", 0.1391, 0.2258, 0.7941], ["H", "4e", 0.3032, 0.5154, 0.8731], ["H", "4e", 0.331, 0.5939, 0.569], ["H", "4e", 0.4322, 0.6936, 0.4534], ["N", "4e", 0.0243, 0.2133, 0.8497], ["N", "4e", 0.3193, 0.7014, 0.5106], ["Cl", "4e", 0.3732, 0.1439, 0.1816]], "relaxed_in": "r²SCAN+rVV10", "starting_structure": "a measured one from the Crystallography Open Database"}, "ground_state": {"method": "r²SCAN+rVV10", "program": "our DFT code", "energy_above_hull_meV_per_atom": 154, "magnetic_order": "none"}, "notes_on_the_results": {"notes": ["The remaining notes are on the crystal's structure and ground state.", "In our tests on crystals of molecules, so narrow a gap in r²SCAN+rVV10 was typically 25 to 40% narrower than HSE06's, which may itself be too narrow."]}, "run_times": {"this_property": ["Our DFT code, r²SCAN+rVV10 single point with Bader charges (44 atoms, 105 k-points): 23 s on 16 vCPUs (AMD EPYC)."]}}